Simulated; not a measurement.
{"formula": "Ba2LaMoO6", "space_group": "C2/m", "property": "a calculation that gave no result", "of": {"calculation": "magnetocrystalline anisotropy", "settings": {"functional": "r2SCAN", "self-consistent": false}}, "method": {"name": "magnetocrystalline anisotropy, for the crystal as relaxed in r²SCAN+U (U = 2.7 eV on Mo)", "program": "dft"}, "notes": ["The remaining notes are on the crystal's structure and ground state.", "The gap in r²SCAN+U may be too narrow, but a U on Mo or W can also open a gap in a crystal that is really a metal.", "r²SCAN+U can choose the wrong magnetic order, or give one to a crystal that really has none.", "A U can give moments to a compound with one d electron that really has none, as it does the metal SrVO₃, and VO₂, whose ions really pair."], "structure": {"cell": {"a": 10.439, "b": 6.105, "c": 6.167, "beta": 125.55}, "sites": [["Ba", "4i", 0.2472, 0, 0.7378], ["La", "2a", 0, 0, 0], ["Mo", "2d", 0, 0.5, 0.5], ["O", "4i", 0.2807, 0, 0.213], ["O", "8j", 0.0383, 0.2667, 0.3104]], "relaxed_in": "r²SCAN+U (U = 2.7 eV on Mo)", "starting_structure": "a guess, made by putting other elements into another crystal's structure, and relaxing or resizing it with learned potentials"}, "ground_state": {"method": "r²SCAN+U", "program": "dft", "energy_above_hull_meV_per_atom": 16, "magnetic_order": "antiferromagnetic"}, "notes_on_the_results": {"notes": ["The anisotropy is not settled, since second variation couldn't be solved, and self-consistent runs alone aren't made for an order of so low a symmetry. The finest k-mesh has 60 points, with a smearing of 0.05 eV.", "The remaining notes are on the crystal's structure and ground state.", "The crystal's relaxation began in space group P-1 with 10 atoms in the primitive cell, and ended within 0.03 Å of the higher symmetry of space group C2/m."]}, "run_times": {"this_calculation": ["r²SCAN single point with force-theorem magnetic anisotropy, stopped by an error (20 atoms, 32 k-points, spin-polarised): 81 s on 16 vCPUs (Intel Xeon).", "r²SCAN single point, 2 runs (20 atoms, spin-polarised): 44 s (60 k-points) and 46 s (32 k-points) on 16 vCPUs (Intel Xeon).", "pymatgen, Ewald sums of magnetic dipoles: 2 s on 4 vCPUs (AMD EPYC).", "Together these used 46 vCPU-minutes."]}}